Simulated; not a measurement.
{"formula": "LaNiP", "space_group": "P6_3/mmc", "property": "electron–phonon coupling and superconductivity", "method": {"name": "Harmonic phonons and their coupling to the electrons by linear response in r²SCAN, without spin–orbit coupling, and then the isotropic Eliashberg equations, with an assumed μ* of 0.13, the conventional value (arXiv:cond-mat/9604124), which we take at the phonons' root mean square energy", "program": "dft", "known_error": "In our tests on 39 superconductors it gave 0.3 to 5.5 times the measured transition temperature, and typically 1.3 times, on 20 its λ was typically 1.5 times the value inferred from experiment, and a few metals that hardly superconduct, or don't, got transitions of up to 12 K."}, "notes": ["The mesh of phonons stands for a supercell 12 Å wide. The electrons' smearing of 0.4 eV, with which the phonons were calculated, can hide a weak charge-density wave. For the sums over the Fermi surface, the phonons and their coupling were interpolated onto a much denser mesh.", "A transition temperature of zero means that none was found down to 0.1 K."], "caution": "Some of these results are doubtful; see the notes after them.", "values": {"electron_phonon_coupling_lambda": 0.33, "lambda_by_the_element_that_moves": {"La": 0.14, "Ni": 0.08, "P": 0.11}, "three_lowest_branches_share_of_lambda_percent": 17, "most_strongly_coupled_share_of_the_zone_that_gives_half_of_lambda_percent": 27, "superconducting_temperature_K": 0.0, "superconducting_temperature_at_other_mu_star_K": {"0.10": 0.17, "0.16": 0}, "superconducting_temperature_anisotropic_K": 0.0, "sommerfeld_coefficient_with_phonon_enhancement_mJ_per_K2_per_mol_of_formula_units": 4.7, "states_of_both_spins_at_fermi_level_per_eV_per_atom": 0.5, "plasma_energy_eV": 2.4, "root_mean_square_fermi_speed_1e6_m_per_s": 0.29, "coupling_weighted_logarithmic_mean_phonon_energy_meV": 16, "coupling_weighted_root_mean_square_phonon_energy_meV": 20, "lambda_times_mean_square_phonon_energy_meV2": 140, "phonon_energy_below_which_half_of_lambda_lies_meV": 15, "highest_phonon_energy_meV": 40}, "structure": {"cell": {"a": 4.014, "c": 16.477}, "sites": [["La", "2a", 0, 0, 0], ["La", "2b", 0, 0, 0.25], ["Ni", "4f", "1/3", "2/3", 0.1236], ["P", "4f", "1/3", "2/3", 0.6255]], "relaxed_in": "r²SCAN", "starting_structure": "a calculated one from the Materials Project"}, "ground_state": {"method": "r²SCAN", "program": "dft", "energy_above_hull_meV_per_atom": 11, "magnetic_order": "none"}, "notes_on_the_results": {"notes": ["With an eighth of the points on the mesh for the Fermi surface, λ comes out within 1%. The full mesh's density of states is within 3% of the converged one. The phonons' own mesh wasn't refined. The phonons were calculated directly at none of the wavevectors that would double the primitive cell, so an instability there could be missed.", "The remaining notes are on the crystal's structure and ground state.", "The crystal lies 11 meV per atom above another structure of this formula, in space group P6_3/mmc too but with its atoms arranged differently."]}, "run_times": {"this_property": ["r²SCAN single point, 2 runs (12 atoms): 9 s (72 k-points) and 20 s (432 k-points) on 4 vCPUs (AMD EPYC).", "r²SCAN relaxation (12 atoms, 243 k-points, 2 steps): 9 s on 16 vCPUs (AMD EPYC).", "r²SCAN DFPT electron–phonon coupling with its ground state, Boltzmann resistivity and Eliashberg equations (12 atoms, 243 k-points, 9-point q-mesh, 4,608-point fine k- and q-mesh): 48 min on 60 vCPUs (Intel Xeon).", "Together these used 48 vCPU-hours."]}}